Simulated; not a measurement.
{"formula": "Ba2NiAuAs2", "space_group": "P-6m2", "property": "Mössbauer parameters", "of": {"nucleus": "197Au"}, "method": {"name": "r²SCAN+rVV10", "program": "dft", "known_error": "Those of linear gold(I) were 11 to 38% too small, and those of square-planar gold(III) up to 1.9 mm/s off, most of all where the measured one is near zero."}, "notes": ["Spin–orbit coupling is left out, which can move the gradients at and beside Au. In our tests it moved some heavy elements' by next to nothing, and Bi's in Bi₂Se₃ by over half.", "The line was fitted to shifts from −1.47 to +2.45 mm/s, so one outside that range may be further off."], "structure": {"cell": {"a": 4.342, "c": 9.388}, "sites": [["Ba", "2g", 0, 0, 0.2383], ["Ni", "1c", "1/3", "2/3", 0], ["Au", "1f", "2/3", "1/3", 0.5], ["As", "1d", "1/3", "2/3", 0.5], ["As", "1e", "2/3", "1/3", 0]], "relaxed_in": "r²SCAN+rVV10", "starting_structure": "a calculated one from the Open Quantum Materials Database"}, "values": {"sites": {"Au": {"isomer_shift_mm_per_s": null, "quadrupole_splitting_mm_per_s": 4.81, "Vzz_1e21_V_per_m2": 45.4, "asymmetry": 0, "Vzz_axis": "along c"}}}, "ground_state": {"method": "r²SCAN+rVV10", "program": "dft", "energy_above_hull_meV_per_atom": 79, "magnetic_order": "none"}, "notes_on_the_results": {"notes": ["The parameters are for atoms at rest. Velocities are for the γ ray of 77.3 keV. The splitting has the sign of eQVzz, for the ground level's tabulated quadrupole moment Q of +547 mb (Stone, IAEA, INDC(NDS)-0833, 2021).", "At Au the isomer shift comes out as +3.77 mm/s.", "By Löwdin's projections in the DFT code, Au's d orbitals hold 9.61 electrons, and dxy + dx²−y² − (dxz + dyz)/2 − dz² is −0.07, with z along the axis of Vzz. These counts move charge from anions to cations, so they compare only between sites with like neighbours, and to about 0.03 electron. A positive imbalance makes Vzz more positive, but uneven p orbitals, which aren't counted, often outweigh it.", "The isomer shift is against a source in Pt, from the density at the nucleus by a straight line that is fitted to the measured shifts of 12 sites. It misses those by nearly a fifth of their range, so the shift isn't given as a value."]}, "run_times": {"this_property": ["r²SCAN+rVV10 single point with electric field gradients (6 atoms, 3,249 k-points): 77 s on 4 vCPUs (Intel Xeon).", "r²SCAN+rVV10 single point with electric field gradients on a coarser k-mesh as a check (6 atoms, 1,575 k-points): 32 s on 4 vCPUs (Intel Xeon).", "r²SCAN+rVV10 single point (6 atoms, 864 k-points, spin-polarised): 2.0 min on 4 vCPUs (AMD EPYC).", "Together these used 15 vCPU-minutes."]}}